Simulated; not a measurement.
{"formula": "Cu2Mg7O9", "space_group": "P-1", "property": "band gap and magnetic moments under pressure", "method": {"name": "r²SCAN, from cells of slightly less and more volume with the shape and atoms relaxed, at 0 K", "program": "dft", "known_error": "In our tests of r²SCAN on nine mostly stiff crystals without moments, the gap's dE/d ln V was on average 1.0 eV from the measured one and its dE/dP 7 meV per GPa, though a soft crystal's error per GPa can be many times that, and those tests say nothing of a magnet's slopes."}, "notes": ["The remaining notes are on the crystal's structure and ground state.", "r²SCAN can choose the wrong magnetic order, or give one to a crystal that really has none."], "caution": "The crystal's structure or ground state is in some doubt; see the notes after the results.", "values": {"gap_slope_with_pressure_meV_per_GPa": -13.2, "gap_slope_with_log_volume_eV": 2.08, "least_direct_gap_slope_with_log_volume_eV": 1.8, "log_moment_slope_with_log_volume": 0.09, "hydrostatic_bulk_modulus_GPa": 157}, "structure": {"cell": {"a": 3.015, "b": 7.309, "c": 7.769, "alpha": 90.78, "beta": 98.83, "gamma": 93.35}, "sites": [["Cu", "2i", 0.1089, 0.6661, 0.2222], ["Mg", "1a", 0, 0, 0], ["Mg", "2i", 0.2341, 0.3334, 0.4474], ["Mg", "2i", 0.337, 0.0022, 0.6701], ["Mg", "2i", 0.4321, 0.6674, 0.8875], ["O", "1c", 0, 0.5, 0], ["O", "2i", 0.122, 0.1654, 0.2243], ["O", "2i", 0.2166, 0.8338, 0.442], ["O", "2i", 0.2824, 0.5081, 0.6632], ["O", "2i", 0.4987, 0.838, 0.1052]], "relaxed_in": "r²SCAN", "starting_structure": "a calculated one from the Alexandria database"}, "ground_state": {"method": "r²SCAN", "program": "dft", "energy_above_hull_meV_per_atom": 47, "band_gap_eV": 1.1, "magnetic_order": "antiferromagnetic"}, "notes_on_the_results": {"notes": ["With 2% less and more volume (steps of 0.02 in ln V), and the shape and atoms relaxed, in the same magnetic order, the pressure changes by +3.31 and −2.99 GPa, which is a bulk modulus of 157 GPa. Each 1% of volume changes a by 0.40%, b by 0.34% and c by 0.26%, and the angles too.", "The r²SCAN gap changes by −42 meV when squeezed and by +41 meV when stretched, so dE/d ln V is 2.08 eV and dE/dP is −13.2 meV per GPa.", "The least direct gap changes by −36 meV when squeezed and by +36 meV when stretched, so its dE/d ln V is 1.80 eV and its dE/dP is −11.4 meV per GPa.", "The integral of the spin density's size, which is 0.11 μB per atom, changes by −0.18% when squeezed and by +0.16% when stretched, so d ln m/d ln V is 0.09.", "The remaining notes are on the crystal's structure and ground state.", "The crystal's relaxation began in space group C2/m with 18 atoms in the primitive cell, and didn't keep that symmetry.", "Against the structure on which the magnetic orders were first compared, the lowest one's relaxation strains the crystal by up to 4.7% and shifts atoms by up to 0.16 Å.", "Without a U, the gap in r²SCAN of a compound with moments on an open d shell can be several times too narrow."]}, "run_times": {"this_property": ["r²SCAN relaxation in a fixed cell, 9 runs (36 atoms, 120 k-points, spin-polarised): from 1.7 min (2 steps) to 3.9 min (4 steps) on 16 vCPUs (AMD EPYC), summing to 28 min.", "r²SCAN single point, 3 runs (18 atoms, 240 k-points, spin-polarised): 35 s each on 16 vCPUs (AMD EPYC), summing to 1.8 min.", "r²SCAN single point with band energies, 3 runs (18 atoms, 240 k-points, bands at 90 k-points, spin-polarised): 41 to 54 s each on 16 vCPUs (AMD EPYC), summing to 2.4 min.", "Together these used 8.5 vCPU-hours."]}}